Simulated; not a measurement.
{"formula": "Tl2CaPaSe4", "space_group": "P2/m", "property": "altermagnetism and spin splitting", "method": {"name": "r²SCAN+rVV10", "program": "dft", "known_error": "Its classing of a given order agreed with a second analysis for all 137 antiferromagnets in our tests, so it is as sure as the calculated order and structure."}, "notes": ["The remaining notes are on the crystal's structure and ground state.", "A partly filled 5f shell has several states in r²SCAN, and a calculation can end in one that is up to 0.1 eV per atom above the lowest, with another gap and another ranking of the magnetic orders.", "The moments on protactinium are the spins alone, without the orbital moment, which opposes the spin and is usually as large or larger. The real moments on protactinium, and their order, may be quite different, or they may vanish.", "r²SCAN+rVV10 can choose the wrong magnetic order, or give one to a crystal that really has none."], "values": {"is_altermagnet": false, "largest_spin_moment_within_a_sphere_μB": 0.98}, "structure": {"cell": {"a": 7.27, "b": 4.254, "c": 8.044, "beta": 107.65}, "sites": [["Tl", "1a", 0, 0, 0], ["Tl", "1e", 0.5, 0.5, 0], ["Ca", "1f", 0, 0.5, 0.5], ["Pa", "1g", 0.5, 0, 0.5], ["Se", "2m", 0.2478, 0, 0.7075], ["Se", "2n", 0.2718, 0.5, 0.291]], "relaxed_in": "r²SCAN+rVV10", "starting_structure": "a calculated one from the Alexandria database"}, "ground_state": {"method": "r²SCAN+rVV10", "program": "dft", "energy_above_hull_meV_per_atom": null, "magnetic_order": "antiferromagnetic"}, "notes_on_the_results": {"notes": ["In the calculated order, spins are opposed in all of the Pa–Pa pairs at 4.25 Å. The real crystal's pattern can be another.", "It isn't an altermagnet, since a translation takes one spin's atoms to the other's, which makes the two spins' bands the same at every k-point. None of the orders that were searched is one.", "The remaining notes are on the crystal's structure and ground state.", "r²SCAN puts the filled 5f levels of protactinium too high and the empty ones too low, so the real gap may be much wider than r²SCAN's. The ground state leaves out spin–orbit coupling, which may narrow or close its gap.", "The f electrons can settle in several states here, and a plain start needn't reach the lowest. So after a first relaxation and search of the magnetic orders, the DFT code searched for it, on coarse settings and with no symmetry imposed. The r²SCAN+rVV10 structure and order were then found again, starting from that search's orbitals. A lower state may still exist, as in a larger cell. Each search of the orbitals was also tried with a negligible U, of 10⁻⁶ eV, which can change where it ends. The crystal isn't compared with competing phases, since their orbitals weren't searched in that way. The ground state wasn't run with spin–orbit coupling, since such a run can't be started from chosen orbitals here."]}}